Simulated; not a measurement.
{"material": "CaAuBi", "space_group": "P6_3mc (186)", "method": "Plane-wave PAW DFT in our DFT code, on a perfect, fully ordered crystal, which may really be disordered, or stable only at another pressure or temperature. The main method, r²SCAN, relaxed it at 0 K within its space group, and searched its primitive cell for a lower electronic or magnetic state. Its Fermi surface is in r²SCAN, PBEsol, LAK (the meta-GGA of Lebeda, Aschebrock and Kümmel), HSE06 and r²SCAN with spin–orbit coupling, all from that structure and any moments, with no further search. Spin–orbit coupling is left out unless it's named. The interpolated bands were cut into sheets at a row of energies, for a thermal mean at 295 K, and Chambers's formula was summed over the electrons' semiclassical orbits on them, without magnetic breakdown. Except in any section on phonons, the scattering isn't calculated. Every state is assumed to have either the same mean free path λ or the same relaxation time, whose size then cancels from the weak-field Hall coefficient. In PBEsol and HSE06 the sheets are the program's coarser ones, since the run with the usual ones failed. The Hall tensors for assumed scattering in PBEsol and HSE06, at 295 K, and any bands' parts of them, come instead from further runs, in which our own code summed the weak-field limit of Chambers's formula over the sheets' triangles, with no orbits. Those sheets were cut at the usual accuracy.", "definitions": "The Hall tensor R is that of E = (R B) × J, and is negative for electrons. Its mean is a third of its trace. The Hall density is 1/|eR|, from that mean, and counts the carriers only for a single round pocket. ρλ is the resistivity times an equal path, and its mean is that of the mean conductivity. The Hall mobility is the size of the mean R over the mean resistivity, so in an anisotropic metal it mixes directions. It's left out where the anisotropy is extreme, or puts it above the mobility for every choice of axes. The ballistic conductance is per area of the named plane. x lies along a, y in the plane of a and b, and z at right angles to both.", "tests": "Our tests, as shares of a Hall tensor's largest component (or of 0.5e-10 m³/C, if that is more), for assumed scattering: in the main method, finer meshes and sheets moved about 4,000 metals' tensors at 0 K by a median 0.3%, about one in 100 by over 10%, and the worst by 56%. Our own sum over the triangles stands in for the orbits where the usual sheets failed, where ρλ differs over tenfold between directions, or where the tensors at 0 and 295 K lie very far apart. In PBEsol, VASP with BoltzTraP2 repeated 131 cells of up to 8 atoms within a median 2.5% for equal paths and 5% for equal times, though a tenth were over about 20% off, and the worst 73%. The finer settings moved the mean transverse magnetoresistance at 100 T nm by a median 0.3% of itself and up to 20%, where it's over 0.001%. HSE06's k-mesh is twice as coarse as the others', and neither it nor the phonons' meshes were tested.", "lab_check": "Our Hall coefficients missed their lab check, which was fixed beforehand for equal paths. In 15 nonmagnetic compounds at room temperature, two of them silicides and none an aluminide, the main method's differed from the measured ones by a median 59%, with one sign wrong, and 5 of 14 elements' signs were wrong too. For equal times the compounds' differed by 57%, with no sign wrong. With the phonons' own scattering they differed by 39%, with no sign wrong, in the 14 that gave a value. Most of the measurements are of films or were read off figures, and three doubtful ones were left out. Other studies of three of our worst misses, which we looked for only afterwards, differ from those used by up to tenfold and lie nearer to ours, so these figures may overstate our errors up to twofold.", "doubts": ["Dispersion may matter to its structure, and was left out, so any weakly bound layers or chains may lie too far apart.", "Some of these results are doubtful; see the notes after them."], "with_the_phonons'_scattering": "Its phonons weren't calculated, so its stability is unchecked too.", "Hall_coefficient_at_295_K_for_assumed_scattering_1e-10_m3_C": {"r²SCAN": {"equal_mean_free_paths": {"field along a": 44.1, "field along c": -58.6, "mean": 9.88}, "equal_relaxation_times": {"field along a": 17.1, "field along c": -149.0, "mean": -38.4}}, "PBEsol": {"equal_mean_free_paths": {"field along a": -53.2, "field along c": -52.4, "mean": -53.0}, "equal_relaxation_times": {"field along a": -0.479, "field along c": -79.5, "mean": -26.8}}, "LAK": {"equal_mean_free_paths": {"field along a": 57.6, "field along c": -75.4, "mean": 13.3}, "equal_relaxation_times": {"field along a": 30.8, "field along c": -177.0, "mean": -38.5}}, "HSE06": {"equal_mean_free_paths": {"field along a": 107.0, "field along c": -91.9, "mean": 40.4}, "equal_relaxation_times": {"field along a": 43.9, "field along c": -214.0, "mean": -42.0}}, "r²SCAN with spin–orbit coupling": {"equal_mean_free_paths": {"field along a": -45.9, "field along c": -94.6, "mean": -62.1}, "equal_relaxation_times": {"field along a": 14.7, "field along c": -149.0, "mean": -39.8}}}, "its_mean_for_equal_paths": {"sign": "The methods disagree on its sign.", "range_across_methods_1e-10_m3_C": 102.0, "as_percent_of_their_mean_size": 290.0, "equal_times_give_the_opposite_sign_in": ["r²SCAN", "LAK", "HSE06"]}, "from_that_mean": {"PBEsol": {"sign": "as of electrons", "Hall_density_1e22_per_cm3": 0.118, "Hall_density_per_atom": 0.0309, "Hall_mobility_for_each_nm_of_path_cm2_V_s": 4.92}, "r²SCAN with spin–orbit coupling": {"sign": "as of electrons", "Hall_density_1e22_per_cm3": 0.1, "Hall_density_per_atom": 0.0263, "Hall_mobility_for_each_nm_of_path_cm2_V_s": 3.67}}, "by_band_in_r²SCAN_for_equal_paths": {"about": "The bands near the Fermi level, upwards in energy, but for those with next to no part. Two that a screw axis sticks together on a face of the zone count as one.", "bands": [{"percent_of_the_conductivity": 44.9, "part_of_the_mean_Hall_coefficient_1e-10_m3_C": 126.0}, {"percent_of_the_conductivity": 55.1, "part_of_the_mean_Hall_coefficient_1e-10_m3_C": -116.0}]}, "magnetoresistance": {"about": "The rise of the resistivity in a field, in % and to no finer than 0.001, for equal paths. It depends only on the field times the path. A mean is over fields and currents along x, y and z. These values have no lab check.", "transverse_mean": {"r²SCAN": {"100 T nm": 6.8, "1000 T nm": 170.0}, "PBEsol": {"100 T nm": 6.5, "1000 T nm": 170.0}, "LAK": {"100 T nm": 7.0, "1000 T nm": 180.0}, "HSE06": {"100 T nm": 7.6, "1000 T nm": 210.0}, "r²SCAN with spin–orbit coupling": {"100 T nm": 6.2, "1000 T nm": 170.0}}, "longitudinal_mean": {"r²SCAN": {"100 T nm": 2.9, "1000 T nm": 25.0}, "PBEsol": {"100 T nm": 2.5, "1000 T nm": 26.0}, "LAK": {"100 T nm": 2.9, "1000 T nm": 25.0}, "HSE06": {"100 T nm": 3.7, "1000 T nm": 28.0}, "r²SCAN with spin–orbit coupling": {"100 T nm": 2.0, "1000 T nm": 23.0}}, "in_r²SCAN_at_100_T_nm": {"field along x": {"current along x": 3.7, "current along y": 8.9, "current along z": 4.8}, "field along y": {"current along x": 8.9, "current along y": 3.9, "current along z": 4.8}, "field along z": {"current along x": 6.6, "current along y": 6.6, "current along z": 1.1}}}, "Fermi_surface": {"r²SCAN": {"rho_lambda_1e-16_ohm_m2": {"along a": 147.0, "along c": 299.0, "mean": 177.0}, "mean_speed_1e5_m_s": 6.4, "ballistic_conductance_1e15_S_m2": {"(0001)": 0.0303, "(10-10)": 0.0476, "(11-20)": 0.0474, "(10-11)": 0.0442}}, "PBEsol": {"rho_lambda_1e-16_ohm_m2": {"along a": 93.7, "along c": 154.0, "mean": 108.0}, "mean_speed_1e5_m_s": 5.7, "ballistic_conductance_1e15_S_m2": {"(0001)": 0.0547, "(10-10)": 0.0758, "(11-20)": 0.0757, "(10-11)": 0.0718}}, "LAK": {"rho_lambda_1e-16_ohm_m2": {"along a": 165.0, "along c": 338.0, "mean": 199.0}, "mean_speed_1e5_m_s": 6.21, "ballistic_conductance_1e15_S_m2": {"(0001)": 0.0268, "(10-10)": 0.0425, "(11-20)": 0.0422, "(10-11)": 0.0394}}, "HSE06": {"rho_lambda_1e-16_ohm_m2": {"along a": 182.0, "along c": 397.0, "mean": 222.0}, "mean_speed_1e5_m_s": 6.56, "ballistic_conductance_1e15_S_m2": {"(0001)": 0.023, "(10-10)": 0.0382, "(11-20)": 0.0381, "(10-11)": 0.0353}}, "r²SCAN with spin–orbit coupling": {"rho_lambda_1e-16_ohm_m2": {"along a": 148.0, "along c": 240.0, "mean": 169.0}, "mean_speed_1e5_m_s": 5.47, "ballistic_conductance_1e15_S_m2": {"(0001)": 0.0346, "(10-10)": 0.0479, "(11-20)": 0.0484, "(10-11)": 0.0456}}}, "at_0_K": {"Hall_coefficient_1e-10_m3_C": {"r²SCAN": {"equal_mean_free_paths": {"field along a": -3.86, "field along c": -168.0, "mean": -58.6}, "equal_relaxation_times": {"field along a": 10.7, "field along c": -208.0, "mean": -62.1}}, "PBEsol": {"equal_mean_free_paths": {"field along a": -138.0, "field along c": -35.6, "mean": -104.0}, "equal_relaxation_times": {"field along a": 6.66, "field along c": -118.0, "mean": -35.0}}, "LAK": {"equal_mean_free_paths": {"field along a": -4.07, "field along c": -106.0, "mean": -37.9}, "equal_relaxation_times": {"field along a": 28.1, "field along c": -236.0, "mean": -59.7}}, "HSE06": {"equal_mean_free_paths": {"field along a": 169.0, "field along c": -74.4, "mean": 88.2}, "equal_relaxation_times": {"field along a": 39.2, "field along c": -248.0, "mean": -56.5}}, "r²SCAN with spin–orbit coupling": {"equal_mean_free_paths": {"field along a": 30.1, "field along c": -87.2, "mean": -8.99}, "equal_relaxation_times": {"field along a": 11.6, "field along c": -190.0, "mean": -55.5}}}, "largest_change_of_a_component_with_finer_meshes_and_sheets_in_r²SCAN": {"equal_mean_free_paths": {"1e-10_m3_C": 3.9, "percent_of_the_largest_component": 2.3}, "equal_relaxation_times": {"1e-10_m3_C": 0.76, "percent_of_the_largest_component": 0.4}}}, "second_code": {"method": "VASP 6.6.1's PBEsol bands on the same structure, interpolated by BoltzTraP2 and summed at 295 K by our own code. That interpolation converges slowly where bands cross, so its values on a coarser mesh are given too.", "Hall_coefficient_1e-10_m3_C_from_2208_distinct_k_points": {"equal_mean_free_paths": {"field along a": -63.9, "field along c": -48.3, "mean": -58.7}, "equal_relaxation_times": {"field along a": -5.57, "field along c": -90.3, "mean": -33.8}}, "Hall_coefficient_1e-10_m3_C_from_1080_distinct_k_points": {"equal_mean_free_paths": {"field along a": -65.7, "field along c": -48.2, "mean": -59.9}, "equal_relaxation_times": {"field along a": -9.67, "field along c": -90.8, "mean": -36.7}}, "largest_difference_from_dft's_PBEsol_as_percent_of_its_largest_component": {"equal_mean_free_paths": 20.0, "equal_relaxation_times": 14.0}}, "copper_calculated_likewise": {"Hall_coefficient_at_295_K_1e-10_m3_C": {"with_the_phonons'_scattering": {"r²SCAN": -0.399, "PBEsol": -0.389, "RPBE": -0.477}, "equal_mean_free_paths": {"r²SCAN": -0.357, "PBEsol": -0.358, "LAK": -0.35, "HSE06": -0.375}, "equal_relaxation_times": {"r²SCAN": -0.452, "PBEsol": -0.453, "LAK": -0.444, "HSE06": -0.472}}, "transverse_magnetoresistance_at_100_T_nm_percent": {"r²SCAN": 0.027, "PBEsol": 0.027, "LAK": 0.027, "HSE06": 0.028}}, "structure_in_r²SCAN": {"conventional_cell": {"lengths_A": [4.8057, 4.8057, 7.8578], "angles_deg": [90.0, 90.0, 120.0]}, "primitive_vectors_A": [[4.8057, 0.0, 0.0], [-2.4029, 4.1619, 0.0], [0.0, 0.0, 7.8578]], "fractional_sites": [["Ca", 0.0, 0.0, 0.0012], ["Ca", 0.0, 0.0, 0.5012], ["Au", 0.3333, 0.6667, 0.1741], ["Au", 0.6667, 0.3333, 0.6741], ["Bi", 0.3333, 0.6667, 0.7787], ["Bi", 0.6667, 0.3333, 0.2787]]}, "notes_on_the_results": {"doubts": ["In r²SCAN, LAK, HSE06 and r²SCAN with spin–orbit coupling its Fermi surface is small, so a slight shift of its bands or slight doping could change these values greatly.", "The mean Hall coefficient's sign depends on the scattering: r²SCAN's for equal paths is the opposite of that for equal times, and so may be wrong.", "In r²SCAN its bands' parts of the mean Hall coefficient for equal paths nearly cancel, so unequal scattering could change even its sign.", "In r²SCAN its ρλ differs 2-fold between directions, so a polycrystal's Hall coefficient can lie far from this mean.", "In HSE06 the Hall tensor's terms change sharply with energy, which our row of energies may not resolve, so at 295 K it may be 10% off or more."]}, "run_times": ["r²SCAN relaxation of the crystal, with a search for lower electronic states, in our DFT code (6 atoms): 83 s on 32 vCPUs (Intel Xeon).", "r²SCAN Fermi sheets at 295 K, with their orbits in a magnetic field, in our DFT code (6 atoms): 215 s on 16 vCPUs (Intel Xeon).", "r²SCAN Fermi sheets at 0 K, with their orbits in a magnetic field, in our DFT code, 2 runs (6 atoms): 26 to 56 s each on 16 vCPUs (Intel Xeon).", "PBEsol Fermi sheets at 295 K, with their orbits in a magnetic field, in our DFT code, in which at least one calculation stopped for want of memory: 31 s on 16 vCPUs (AMD EPYC).", "PBEsol Fermi sheets at 295 K, with their orbits in a magnetic field, in our DFT code (6 atoms): 38 s on 16 vCPUs (Intel Xeon).", "PBEsol Fermi sheets at 0 K, with their orbits in a magnetic field, in our DFT code (6 atoms): 16 s on 16 vCPUs (AMD EPYC).", "LAK Fermi sheets at 295 K, with their orbits in a magnetic field, in our DFT code (6 atoms): 101 s on 16 vCPUs (Intel Xeon).", "LAK Fermi sheets at 0 K, with their orbits in a magnetic field, in our DFT code (6 atoms): 24 s on 16 vCPUs (AMD EPYC).", "HSE06 Fermi sheets at 295 K, with their orbits in a magnetic field, in our DFT code, in which at least one calculation stopped for want of memory: 170 s on 16 vCPUs (Intel Xeon).", "HSE06 Fermi sheets at 295 K, with their orbits in a magnetic field, in our DFT code (6 atoms): 82 s on 16 vCPUs (Intel Xeon).", "HSE06 Fermi sheets at 0 K, with their orbits in a magnetic field, in our DFT code (6 atoms): 165 s on 16 vCPUs (Intel Xeon).", "r²SCAN with spin–orbit coupling Fermi sheets at 295 K, with their orbits in a magnetic field, in our DFT code (6 atoms): 244 s on 16 vCPUs (Intel Xeon).", "r²SCAN with spin–orbit coupling Fermi sheets at 0 K, with their orbits in a magnetic field, in our DFT code (6 atoms): 63 s on 16 vCPUs (Intel Xeon).", "PBEsol Fermi sheets at 295 K, for the sum over their triangles, in our DFT code (6 atoms): 79 s on 16 vCPUs (AMD EPYC).", "HSE06 Fermi sheets at 295 K, for the sum over their triangles, in our DFT code (6 atoms): 510 s on 16 vCPUs (Intel Xeon)."]}